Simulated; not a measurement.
{"material": "Al0.67Sc0.33N with Ca on 12.5% of the cation sites and compensating vacancies on 4.17% of the N sites, stress-free", "series": ["Wurtzites with 6 Ca on cation sites and 2 anion vacancies, in a cell of 48 formula units, stress-free: the host changes", "Al0.67Sc0.33N with 6 X on cation sites and 2 anion vacancies, in a cell of 48 formula units, stress-free: the element X changes", "Al0.67Sc0.33N with 3n Ca on cation sites and n anion vacancies, in a cell of 48 formula units, stress-free: the number n changes"], "method": "Plane-wave PAW DFT in our DFT code, with static nuclei, in a neutral periodic cell of 48 formula units, Al26Sc16Ca6N46. Structures were searched with the learned potential PET-MAD, which also proposed the steps, and relaxed on r²SCAN+rVV10's forces at the k-point (¼, ¼, ¼). Values in r²SCAN, PBEsol and LDA are each relaxed again in that functional, on its own lattice, and HSE06's are single points on the r²SCAN+rVV10 structures. Energies, gaps and charges are taken on four k-points that include Γ, after a search for lower electronic states, which also tries spin in the main method, and in the others if the gap is narrow. A gap is between the last filled and the first empty level there, a defect's included. The smooth cutoff is centred at 570 eV, or 510 eV in HSE06. The cell's size and c/a are free, and it keeps its hexagonal or cubic shape. The cations are in one fixed quasi-random arrangement. Coordinations are Hoppe's effective ones, with their weighted bond lengths. PET-MAD tried each compensating vacancy or guest anion on each site in turn, separately in each stress-free phase. The layered structure is the wurtzite's own cell, relaxed with each column's mean buckling held at zero, so it needn't be a minimum. Rock salt and zinc blende have a quasi-random arrangement of their own. Two cells' levels are lined up by the mean electrostatic potential at their N atoms. There is no vibrational, surface or interface energy.", "known_errors": ["The checks against measurements give mean differences, for r²SCAN+rVV10 unless another method is named. Our marks were set beforehand. A value's is in brackets, and changes between compositions or stresses have to be within 50% of their size, with 80% going the right way.", "The lattice constant a, against AlScN and GaScN films: 0.8% off on 13 values (mark 1%); the changes are 31% off; 9 of 9 go the right way. This met our marks.", "The ratio c/a, against AlScN, AlBN, GaScN and ZnMgO films: 0.9% off on 20 values (mark 1.5%); the changes are 33% off; 12 of 12 go the right way. This met our marks.", "The HSE06 gap, against AlScN, AlBN, AlYN and ZnMgO films: 12% off on 13 values (mark 10%); the changes are 39% off; 7 of 8 go the right way. This missed our marks.", "The dopant's share past which rock salt is lower than wurtzite, against where it first appears in films: 33% off on 4 values (mark 25%). This missed our marks. It's 49% against 35 to 40% in AlScN, 37% against 58% in ZnMgO, and 19% against 30% in AlCrN.", "Other dopants weren't checked, nor the effects of vacancies or strain.", "VASP's r²SCAN+rVV10 differs by 1% on 7 energies (of 339 meV per formula unit on average).", "In undoped crystals, on 33 energies (of 350 meV per formula unit on average), the differences from the RPA are 3% for r²SCAN+rVV10, 5% for r²SCAN, 9% for PBEsol, 6% for LDA and 4% for HSE06.", "A doped cell's stress-free phases are searched twice, the second time harder. So a lower form may remain.", "Another quasi-random arrangement of the dopants changed 36 energies between phases by 5% on average, and 27 meV per formula unit at most."], "energy_over_the_wurtzite_phase_meV_per_formula_unit": {"layered hexagonal (held flat)": {"r²SCAN+rVV10": 44.9, "r²SCAN": 51.4, "HSE06": 44.4, "methods_agree_on_the_sign": "yes among these, but the wurtzite phase isn't kept in PBEsol and LDA"}, "rock salt": {"r²SCAN+rVV10": 82.1, "r²SCAN": 118.6, "HSE06": 98.9, "methods_agree_on_the_sign": "yes among these, but the wurtzite phase isn't kept in PBEsol and LDA"}, "zinc blende": {"r²SCAN+rVV10": 155.2, "r²SCAN": 151.1, "HSE06": 156.7, "methods_agree_on_the_sign": "yes among these, but the wurtzite phase isn't kept in PBEsol and LDA"}}, "lowest_of_these": {"r²SCAN+rVV10": "wurtzite", "r²SCAN": "wurtzite", "HSE06": "wurtzite"}, "changes": {"from": "AlN with Sc on 33.3% of the cation sites, stress-free", "the layered hexagonal (held flat) phase's energy over the wurtzite phase's, in meV per formula unit": {"r²SCAN+rVV10": -30.7, "r²SCAN": -34.9, "HSE06": -29.7, "methods_agree_on_the_sign": "yes among these, but the wurtzite phase isn't kept in PBEsol and LDA"}, "the rock salt phase's energy over the wurtzite phase's, in meV per formula unit": {"r²SCAN+rVV10": -19.8, "r²SCAN": -28.8, "HSE06": -10.1, "methods_agree_on_the_sign": "yes among these, but the wurtzite phase isn't kept in PBEsol and LDA"}, "the zinc blende phase's energy over the wurtzite phase's, in meV per formula unit": {"r²SCAN+rVV10": 51.6, "r²SCAN": 49.0, "HSE06": 49.8, "methods_agree_on_the_sign": "yes among these, but the wurtzite phase isn't kept in PBEsol and LDA"}, "the wurtzite phase's gap, in eV": {"r²SCAN+rVV10": -1.66, "r²SCAN": -1.63, "HSE06": -1.88, "methods_agree_on_the_sign": "yes among these, but the wurtzite phase isn't kept in PBEsol and LDA"}, "the wurtzite phase's last filled and first empty levels, in eV": {"HSE06": [0.52, -1.36]}}, "phases": {"wurtzite": {"search": "PET-MAD relaxed 275 starts, of which 237 kept this phase, and r²SCAN+rVV10 refined 10.", "r²SCAN+rVV10": {"a_A": 3.383, "c_A": 4.9, "c_over_a": 1.448, "mean_u": 0.4235, "least_and_most_buckling_of_a_column_A": [-0.07, 0.63], "volume_per_cation_site_A3": 24.27, "by_element": {"Al": {"coordination": 3.8, "bond_A": 1.903, "bader_charge_e": 2.48}, "Sc": {"coordination": 4.1, "bond_A": 2.104, "bader_charge_e": 1.88}, "Ca": {"coordination": 3.6, "bond_A": 2.303, "bader_charge_e": 1.43}, "N": {"coordination": 3.6, "bond_A": 1.966, "bader_charge_e": -2.24}}}, "r²SCAN": {"a_A": 3.384, "c_A": 4.928}, "gap_eV": {"r²SCAN+rVV10": 2.04, "r²SCAN": 2.12, "HSE06": 2.7}, "lowest_sites_found": [{"what": "anion vacancy", "bonded_sites": ["Al", "Al", "Al", "Ca"], "nearest_dopant_A": 2.0, "nearest_vacancy_A": 4.6}, {"what": "anion vacancy", "bonded_sites": ["Al", "Al", "Ca", "Ca"], "nearest_dopant_A": 2.0, "nearest_vacancy_A": 4.6}]}, "layered hexagonal (held flat)": {"r²SCAN+rVV10": {"a_A": 3.506, "c_A": 4.403, "c_over_a": 1.256, "mean_u": 0.5, "least_and_most_buckling_of_a_column_A": [0.0, 0.0], "volume_per_cation_site_A3": 23.43, "by_element": {"Al": {"coordination": 4.1, "bond_A": 1.959, "bader_charge_e": 2.49}, "Sc": {"coordination": 4.8, "bond_A": 2.13, "bader_charge_e": 1.88}, "Ca": {"coordination": 4.2, "bond_A": 2.293, "bader_charge_e": 1.41}, "N": {"coordination": 4.1, "bond_A": 2.024, "bader_charge_e": -2.24}}}, "r²SCAN": {"a_A": 3.521, "c_A": 4.39}, "PBEsol": {"a_A": 3.509, "c_A": 4.387}, "LDA": {"a_A": 3.479, "c_A": 4.347}, "gap_eV": {"r²SCAN+rVV10": 1.45, "r²SCAN": 1.48, "PBEsol": 1.04, "LDA": 1.07, "HSE06": 2.08}, "last_filled_and_first_empty_levels'_shifts_from_the_wurtzite_phase_eV": {"HSE06": [0.64, 0.02]}}, "rock salt": {"search": "PET-MAD relaxed 171 starts, of which 171 kept this phase, and r²SCAN+rVV10 refined 18.", "r²SCAN+rVV10": {"a_A": 4.349, "volume_per_cation_site_A3": 20.56, "by_element": {"Al": {"coordination": 5.0, "bond_A": 2.034, "bader_charge_e": 2.5}, "Sc": {"coordination": 5.5, "bond_A": 2.182, "bader_charge_e": 1.88}, "Ca": {"coordination": 5.3, "bond_A": 2.357, "bader_charge_e": 1.4}, "N": {"coordination": 5.0, "bond_A": 2.093, "bader_charge_e": -2.25}}}, "r²SCAN": {"a_A": 4.361}, "PBEsol": {"a_A": 4.336}, "LDA": {"a_A": 4.297}, "gap_eV": {"r²SCAN+rVV10": 1.53, "r²SCAN": 1.6, "PBEsol": 1.11, "LDA": 1.1, "HSE06": 2.19}, "last_filled_and_first_empty_levels'_shifts_from_the_wurtzite_phase_eV": {"HSE06": [0.52, 0.01]}, "lowest_sites_found": [{"what": "anion vacancy", "bonded_sites": ["Al", "Al", "Al", "Ca", "Sc", "Sc"], "nearest_dopant_A": 2.2, "nearest_vacancy_A": 3.1}, {"what": "anion vacancy", "bonded_sites": ["Al", "Al", "Ca", "Ca", "Sc", "Sc"], "nearest_dopant_A": 2.2, "nearest_vacancy_A": 3.1}]}, "zinc blende": {"search": "PET-MAD relaxed 171 starts, of which 171 kept this phase, and r²SCAN+rVV10 refined 13.", "r²SCAN+rVV10": {"a_A": 4.634, "volume_per_cation_site_A3": 24.88, "by_element": {"Al": {"coordination": 3.8, "bond_A": 1.897, "bader_charge_e": 2.46}, "Sc": {"coordination": 3.9, "bond_A": 2.086, "bader_charge_e": 1.86}, "Ca": {"coordination": 3.5, "bond_A": 2.297, "bader_charge_e": 1.42}, "N": {"coordination": 3.5, "bond_A": 1.96, "bader_charge_e": -2.22}}}, "r²SCAN": {"a_A": 4.643}, "PBEsol": {"a_A": 4.633}, "LDA": {"a_A": 4.592}, "gap_eV": {"r²SCAN+rVV10": 1.88, "r²SCAN": 1.92, "PBEsol": 1.55, "LDA": 1.6, "HSE06": 2.55}, "last_filled_and_first_empty_levels'_shifts_from_the_wurtzite_phase_eV": {"HSE06": [-0.16, -0.31]}, "lowest_sites_found": [{"what": "anion vacancy", "bonded_sites": ["Al", "Al", "Al", "Ca"], "nearest_dopant_A": 2.0, "nearest_vacancy_A": 5.7}, {"what": "anion vacancy", "bonded_sites": ["Al", "Ca", "Ca", "Ca"], "nearest_dopant_A": 2.0, "nearest_vacancy_A": 5.7}]}}, "r²SCAN+rVV10_structure_of_the_wurtzite_phase": {"cell_A": [[10.148, 0.0, 0.0], [0.0, 11.717, 0.0], [0.0, 0.0, 9.799]], "fractional_positions": {"Al": "0.0019 0.9952 0.0045; 0.1733 0.2452 0.0016; 0.0014 0.1539 0.1868; 0.9910 0.9725 0.5218; 0.9957 0.1579 0.7694; 0.1607 0.9233 0.2554; 0.9991 0.4911 0.4490; 0.9911 0.6954 0.7313; 0.1678 0.9254 0.7582; 0.3416 0.1617 0.2686; 0.5126 0.4041 0.2690; 0.5043 0.2425 0.5100; 0.3446 0.4950 0.0237; 0.4995 0.7592 0.0055; 0.5120 0.9204 0.2615; 0.5077 0.7514 0.5029; 0.5032 0.9156 0.7493; 0.8344 0.2402 0.0090; 0.6634 0.1598 0.2593; 0.6705 0.0070 0.5110; 0.7883 0.2586 0.5203; 0.6730 0.1600 0.7563; 0.8292 0.9324 0.2536; 0.6651 0.5043 0.5096; 0.6674 0.6815 0.7636; 0.8311 0.9273 0.7603", "Sc": "0.1796 0.4033 0.2451; 0.0073 0.4963 0.0290; 0.1642 0.7495 0.9800; 0.1666 0.7498 0.5180; 0.3298 0.9967 0.0108; 0.4977 0.2508 0.9956; 0.3413 0.9895 0.4853; 0.3297 0.1608 0.7386; 0.5040 0.4187 0.7319; 0.3376 0.6804 0.2365; 0.3438 0.5068 0.4786; 0.3508 0.6736 0.7519; 0.6648 0.0009 0.9946; 0.8252 0.3984 0.2457; 0.8355 0.7591 0.9865; 0.6578 0.6641 0.2331", "Ca": "0.1377 0.2309 0.4886; 0.1684 0.4264 0.7477; 0.9967 0.6883 0.2762; 0.8569 0.4203 0.7377; 0.6691 0.4963 0.9783; 0.8056 0.7577 0.4990", "N": "0.0003 0.9965 0.1984; 0.1668 0.2224 0.2157; 0.1609 0.4205 0.4633; 0.0000 0.0006 0.7052; 0.1453 0.2355 0.7237; 0.0020 0.1607 0.9751; 0.1827 0.4085 0.0054; 0.9976 0.4971 0.2464; 0.1718 0.7733 0.1918; 0.9988 0.6356 0.5375; 0.1433 0.9216 0.4490; 0.1632 0.7658 0.7273; 0.9980 0.6452 0.9160; 0.1544 0.9269 0.9470; 0.3372 0.9990 0.2346; 0.5011 0.2440 0.2158; 0.3497 0.1649 0.4650; 0.5213 0.4009 0.4691; 0.3342 0.9832 0.7018; 0.5184 0.2372 0.7042; 0.3245 0.1640 0.9556; 0.4739 0.4132 0.9396; 0.3580 0.4937 0.2271; 0.4998 0.7735 0.1948; 0.3411 0.6906 0.4578; 0.5290 0.9107 0.4540; 0.3453 0.5151 0.6845; 0.5212 0.7621 0.6954; 0.3460 0.6583 0.9751; 0.4932 0.9100 0.9410; 0.6625 0.0060 0.2068; 0.8338 0.2205 0.2078; 0.6602 0.1643 0.4535; 0.8328 0.4083 0.4760; 0.6669 0.0006 0.7090; 0.8390 0.2199 0.6921; 0.6810 0.1729 0.9463; 0.8623 0.3919 0.9784; 0.6597 0.4829 0.2112; 0.8178 0.7763 0.2075; 0.6350 0.6489 0.4418; 0.8333 0.9526 0.4470; 0.6720 0.5248 0.7073; 0.8275 0.7693 0.7332; 0.6560 0.6891 0.9578; 0.8454 0.9344 0.9488"}}, "notes_on_the_results": {"doubts": ["In PBEsol, the wurtzite phase had 1 of its 24 columns turn over. It ended with a mean buckling of 0.33 Å, 4 columns flat, and its atoms 0.20 Å rms sideways from their sites.", "In LDA, the wurtzite phase had 1 of its 24 columns turn over. It ended with a mean buckling of 0.31 Å, 4 columns flat, and its atoms 0.20 Å rms sideways from their sites."]}, "run_times": ["one phase's search with PET-MAD, and its r²SCAN+rVV10 relaxations in our DFT code, 6 runs (94 atoms): 651 to 2,332 s each on 8 vCPUs (AMD EPYC, Intel Xeon).", "one route's r²SCAN+rVV10 relaxations and elastic bands in our DFT code, with starts and steps from PET-MAD (94 atoms): 668 s on 8 vCPUs (Intel Xeon).", "r²SCAN+rVV10 single points in our DFT code, with a search for lower electronic states and Bader charges (94 atoms): 1,070 s on 8 vCPUs (Intel Xeon).", "the phases, bands and saddle relaxed again in r²SCAN, in our DFT code, with steps from PET-MAD (94 atoms): 1,033 s on 8 vCPUs (Intel Xeon).", "r²SCAN single points in our DFT code, with a search for lower electronic states (94 atoms): 447 s on 8 vCPUs (Intel Xeon).", "the phases, bands and saddle relaxed again in PBEsol, in our DFT code, with steps from PET-MAD (94 atoms): 183 s on 8 vCPUs (Intel Xeon).", "PBEsol single points in our DFT code, with a search for lower electronic states (94 atoms): 123 s on 8 vCPUs (Intel Xeon).", "the phases, bands and saddle relaxed again in LDA, in our DFT code, with steps from PET-MAD (94 atoms): 115 s on 8 vCPUs (AMD EPYC).", "LDA single points in our DFT code, with a search for lower electronic states (94 atoms): 48 s on 8 vCPUs (Intel Xeon).", "HSE06 single points in our DFT code, with a search for lower electronic states (94 atoms): 6,109 s on 16 vCPUs (Intel Xeon)."]}